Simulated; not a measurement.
{"formula": "Sr4BiPI2", "space_group": "P2/m", "property": "refractive index and optical absorption", "method": {"name": "r²SCAN with spin–orbit coupling, by independent particles, with the shift that would give HSE06's gap without the coupling, and without excitons, local fields or phonons", "program": "dft", "known_error": "In our tests it missed 15 measured gaps of compounds of Tl, Pb or Bi by 0.4 eV on average, mostly too low, and eight refractive indices were 4% too high."}, "notes": ["Each transition is smeared by 0.1 eV, which limits how well an onset is placed.", "The remaining notes are on the crystal's structure and ground state.", "The ground state's two gaps alone don't show whether spin–orbit coupling has inverted the bands.", "Without spin–orbit coupling, the gap in r²SCAN+rVV10 of a compound of Pb, Bi or Po can be far wider than the real one, as it is in PbTe and Bi₂Te₃.", "With spin–orbit coupling a gap in r²SCAN+rVV10 is usually too narrow, unless the bands are inverted, so it needn't be nearer the real one than the gap without."], "caution": "Some of these results are doubtful; see the notes after them.", "structure": {"cell": {"a": 8.156, "b": 4.685, "c": 8.256, "beta": 109.25}, "sites": [["Sr", "2m", 0.2799, 0, 0.7981], ["Sr", "2n", 0.2535, 0.5, 0.2077], ["Bi", "1a", 0, 0, 0], ["P", "1e", 0.5, 0.5, 0], ["I", "1f", 0, 0.5, 0.5], ["I", "1g", 0.5, 0, 0.5]], "relaxed_in": "r²SCAN+rVV10", "starting_structure": "a calculated one from the Alexandria database"}, "values": {"refractive_index_at_long_wavelengths": 2.46, "electronic_permittivity": 6.04, "refractive_index_at_589_nm": 2.75, "refractive_index_at_589_nm_by_polarisation": {"along b": 2.65, "perpendicular to the ab plane": 2.7, "along a": 2.89}, "birefringence_at_long_wavelengths": 0.047, "birefringence_at_589_nm": 0.243, "abbe_number": null, "onset_of_direct_absorption_at_1_per_μm_eV": 1.46, "onset_above_band_gap_eV": 0.3, "onset_of_direct_absorption_at_10_per_μm_eV": 2.36, "direct_absorption_at_589_nm_per_μm": 6.6, "efficiency_of_an_ideal_solar_cell_0.5_μm_thick_by_direct_absorption_percent": 26.5}, "ground_state": {"method": "r²SCAN+rVV10", "program": "dft", "energy_above_hull_meV_per_atom": 29, "magnetic_order": "none"}, "notes_on_the_results": {"notes": ["Every transition is moved up by 0.28 eV, which without the coupling would make the least direct gap 1.44 eV, as in HSE06. The coupling narrows r²SCAN's least direct gap by 0.28 eV, to 0.88 eV, which the shift makes 1.16 eV. It narrows r²SCAN's band gap by 0.28 eV, and the same change turns the 1.44 eV in HSE06 into 1.16 eV.", "Some polarisation reaches 1 per μm at 1.23 eV, and at 1.66 eV all of them do, a spread of 0.44 eV. The first polarisation lies along b and the last at 25° from c, 90° apart.", "Up to 8 eV, the mean ε₂, smoothed by 0.1 eV, has a peak of 6.5 at 4.0 eV.", "Light of 589 nm lies above the direct gap, so the index there is the real part of a complex one, which we haven't tested and which can change fast with the wavelength. The mean index rises by 0.0627 from 656 to 486 nm, for an Abbe number of 27.8, which doesn't count, since the crystal absorbs at or near those wavelengths.", "Sunlight (AM1.5G) offers 42.0 mA/cm² above the band gap of 1.16 eV, of which a film 500 nm thick on a mirror, with no reflection at its front, absorbs 33.4. With only the radiative loss of a perfect absorber with that gap, a film's efficiency would be 26.5%.", "Without the coupling, by the same functional and shift, absorption would reach 1 per μm at 1.73 eV, which is 0.29 eV above its band gap of 1.44 eV; the spread between polarisations would be 0.56 eV; at 589 nm the absorption would be 4.2 per μm and the index 2.84; a film's efficiency would be 25.2%."]}, "run_times": {"this_property": ["r²SCAN single point, 2 runs (8 atoms): 10 s (32 k-points) and 20 s (120 k-points) on 4 vCPUs (Intel Xeon).", "r²SCAN single point with band energies, 2 runs (8 atoms, 32 k-points): 15 s (bands at 19 k-points) and 20 s (bands at 88 k-points) on 4 vCPUs (Intel Xeon).", "HSE06 single point with band energies (8 atoms, 54 k-points, bands at 4 k-points): 61 s on 16 vCPUs (Intel Xeon).", "r²SCAN+SOC single point with band energies (8 atoms, 32 k-points, with a search for the band edges over many further k-points): 12 s on 16 vCPUs (Intel Xeon).", "r²SCAN+SOC single point with independent-particle optics (8 atoms, 128 k-points, 1,024-point k-mesh for the optics, 236 bands): 5.7 min on 16 vCPUs (Intel Xeon).", "r²SCAN single point with independent-particle optics (8 atoms, 128 k-points, 1,024-point k-mesh for the optics, 118 bands): 42 s on 16 vCPUs (Intel Xeon).", "r²SCAN single point with independent-particle optics (8 atoms, 54 k-points, 118 bands, k·p interpolation between the k-points): 85 s on 4 vCPUs (Intel Xeon).", "Together these used 2.2 vCPU-hours."]}}